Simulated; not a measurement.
{"formula": "SrPbAc2O6", "space_group": "R3", "property": "Bader charges", "method": {"name": "r²SCAN, with Bader's analysis of the density", "program": "our DFT code", "known_error": "In our tests on over 100 crystals, our DFT code's and VASP's mean charges of an element differed by 0.01 e in the median, and by about 0.3 e at most, in perchlorates, where our DFT code's match a calculation with all the electrons."}, "notes": ["A Bader charge is not an oxidation state: in a salt it's usually smaller, and in an alloy it also counts how the atoms share the space.", "Our own script averages the atoms' charges, and gives any maximum of the density on a bond between two like atoms of a non-metal or metalloid to those atoms.", "The values leave out spin–orbit coupling.", "The remaining notes are on the crystal's structure and ground state.", "The gap in r²SCAN is typically 20 to 30% too narrow, by our tests."], "structure": {"cell": {"a": 6.215, "c": 15.392}, "sites": [["Sr", "3a", 0, 0, 0], ["Pb", "3a", 0, 0, 0.4925], ["Ac", "3a", 0, 0, 0.2693], ["Ac", "3a", 0, 0, 0.7681], ["O", "9b", 0.0594, 0.3353, 0.5591], ["O", "9b", 0.0746, 0.6901, 0.0647]], "relaxed_in": "r²SCAN", "starting_structure": "a calculated one from the Alexandria database"}, "values": {"mean_charges_e": {"Sr": 1.57, "Pb": 2.07, "Ac": 2.26, "O": -1.36}, "mean_basin_volumes_Å3": {"Sr": 16.2, "Pb": 14.3, "Ac": 23.2, "O": 15.8}}, "ground_state": {"method": "r²SCAN", "program": "our DFT code", "energy_above_hull_meV_per_atom": 49, "magnetic_order": "none"}, "run_times": {"this_property": ["Our DFT code, r²SCAN single point with Bader charges (10 atoms, 6×6×6 k-mesh): 39 s on 4 vCPUs (Intel Xeon)."]}}